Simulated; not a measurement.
{"formula": "Ba7Ca2Mn3Cr2O20", "space_group": "C2/m", "property": "electric field gradients and quadrupole couplings", "method": {"name": "r²SCAN+U (U = 1.7 eV on Mn and 1 eV on Cr)", "program": "dft", "known_error": "In our tests on 74 crystals, none a known magnet or with a U, 83 quadrupole couplings lay typically 10% from the measured ones, but small ones can be far off, and in four salts with nearly degenerate d orbitals Fe's Mössbauer splittings were mostly 1.6 to 3 times too large."}, "notes": ["The gradients are for atoms at rest. Vzz is the tensor's principal value of largest size. A coupling is the size of eQVzz/h, for the isotope's tabulated quadrupole moment Q (Stone, IAEA, INDC(NDS)-0833, 2021). A site's number counts its element's sites in the structure's order.", "The gradients are those of the magnetic state, whose order, uneven filling of the orbitals or slight distortion can give a site a gradient or an asymmetry that the structure's symmetry forbids. Where it makes a site's atoms differ, the largest is given. An NQR line leaves out the hyperfine field of that order, which would split it.", "The remaining notes are on the crystal's structure and ground state.", "In our tests on oxides, the gap in r²SCAN with a U missed measured ones by 0.5 eV on average, and was about as often too wide as too narrow.", "r²SCAN+U can choose the wrong magnetic order, or give one to a crystal that really has none.", "With a U, an order of the d orbitals can distort a crystal far more than it really does."], "caution": "Some of these results are doubtful; see the notes after them.", "structure": {"cell": {"a": 10.091, "b": 5.83, "c": 17.488, "beta": 101.14}, "sites": [["Ba", "2a", 0, 0, 0], ["Ba", "4i", 0.1456, 0, 0.437], ["Ba", "4i", 0.2271, 0, 0.6801], ["Ba", "4i", 0.388, 0, 0.1652], ["Ca", "4i", 0.0739, 0, 0.2235], ["Mn", "2d", 0, 0.5, 0.5], ["Mn", "4i", 0.4508, 0, 0.3529], ["Cr", "4i", 0.303, 0, 0.909], ["O", "4i", 0.1317, 0, 0.8743], ["O", "4i", 0.278, 0, 0.293], ["O", "4i", 0.3289, 0, 0.0059], ["O", "4i", 0.3769, 0, 0.5698], ["O", "8j", 0.0072, 0.2708, 0.293], ["O", "8j", 0.0966, 0.2804, 0.5698], ["O", "8j", 0.1289, 0.2649, 0.1271]], "relaxed_in": "r²SCAN+U (U = 1.7 eV on Mn and 1 eV on Cr)", "starting_structure": "a calculated one from the Materials Project"}, "values": {"sites": {"Ba1": {"Vzz_1e21_V_per_m2": -17.1, "asymmetry": 0.01, "isotope": "137Ba", "quadrupole_coupling_size_MHz": 97.3, "highest_NQR_line_MHz": 48.7}, "Ba2": {"Vzz_1e21_V_per_m2": 6.62, "asymmetry": 0.0, "isotope": "137Ba", "quadrupole_coupling_size_MHz": 37.8, "highest_NQR_line_MHz": 18.9}, "Ba3": {"Vzz_1e21_V_per_m2": 12.2, "asymmetry": 0.0, "isotope": "137Ba", "quadrupole_coupling_size_MHz": 69.3, "highest_NQR_line_MHz": 34.7}, "Ba4": {"Vzz_1e21_V_per_m2": -15.7, "asymmetry": 0.16, "isotope": "137Ba", "quadrupole_coupling_size_MHz": 89.6, "highest_NQR_line_MHz": 45.0}, "Ca": {"Vzz_1e21_V_per_m2": -0.52, "asymmetry": 0.2, "isotope": "43Ca", "quadrupole_coupling_size_MHz": 0.514, "highest_NQR_line_MHz": 0.11}, "Mn1": {"Vzz_1e21_V_per_m2": -1.45, "asymmetry": 0.01, "Vzz_axis": "at 51° to its shortest bond (to O)", "isotope": "55Mn", "quadrupole_coupling_size_MHz": 11.6, "highest_NQR_line_MHz": 3.47}, "Mn2": {"Vzz_1e21_V_per_m2": -0.94, "asymmetry": 0.03, "Vzz_axis": "at 55° to its shortest bond (to O)", "isotope": "55Mn", "quadrupole_coupling_size_MHz": 7.53, "highest_NQR_line_MHz": 2.26}, "Cr": {"Vzz_1e21_V_per_m2": 9.55, "asymmetry": 0.08, "isotope": "53Cr", "quadrupole_coupling_size_MHz": 34.6, "highest_NQR_line_MHz": 17.3}, "O1": {"Vzz_1e21_V_per_m2": -4.14, "asymmetry": 0.99, "isotope": "17O", "quadrupole_coupling_size_MHz": 2.56, "highest_NQR_line_MHz": 0.679}, "O2": {"Vzz_1e21_V_per_m2": 5.86, "asymmetry": 0.05, "isotope": "17O", "quadrupole_coupling_size_MHz": 3.63, "highest_NQR_line_MHz": 1.09}, "O3": {"Vzz_1e21_V_per_m2": -4.08, "asymmetry": 0.32, "isotope": "17O", "quadrupole_coupling_size_MHz": 2.53, "highest_NQR_line_MHz": 0.744}, "O4": {"Vzz_1e21_V_per_m2": -6.46, "asymmetry": 0.14, "isotope": "17O", "quadrupole_coupling_size_MHz": 4.0, "highest_NQR_line_MHz": 1.2}, "O5": {"Vzz_1e21_V_per_m2": 5.85, "asymmetry": 0.07, "isotope": "17O", "quadrupole_coupling_size_MHz": 3.62, "highest_NQR_line_MHz": 1.08}, "O6": {"Vzz_1e21_V_per_m2": -6.47, "asymmetry": 0.13, "isotope": "17O", "quadrupole_coupling_size_MHz": 4.01, "highest_NQR_line_MHz": 1.2}, "O7": {"Vzz_1e21_V_per_m2": -4.23, "asymmetry": 0.64, "isotope": "17O", "quadrupole_coupling_size_MHz": 2.62, "highest_NQR_line_MHz": 0.736}}}, "ground_state": {"method": "r²SCAN+U", "program": "dft", "energy_above_hull_meV_per_atom": 0, "magnetic_order": "antiferromagnetic"}, "notes_on_the_results": {"notes": ["By Löwdin's projections, Mn1's d orbitals hold 5.03 electrons, and dxy + dx²−y² − (dxz + dyz)/2 − dz² is 0.00, with z along the axis of Vzz; Mn2's d orbitals hold 5.02 electrons, and dxy + dx²−y² − (dxz + dyz)/2 − dz² is −0.01, with z along the axis of Vzz. These counts move charge from anions to cations, so they compare only between sites with like neighbours, and to about 0.03 electron. A positive imbalance makes Vzz more positive, but uneven p orbitals, which aren't counted, often outweigh it.", "Where the asymmetry is near 1, Vzz's sign and axis say little.", "The remaining notes are on the crystal's structure and ground state.", "The crystal's relaxation began in space group R-3m with 34 atoms in the primitive cell, and didn't keep that symmetry.", "The electrons with a U may settle in several states, and this is the lowest that a search found in this cell."]}, "run_times": {"this_property": ["r²SCAN+U single point with electric field gradients (68 atoms, 49 k-points, spin-polarised): 4.2 min on 16 vCPUs (AMD EPYC).", "r²SCAN+U single point (68 atoms, 49 k-points, spin-polarised): 5.7 min on 16 vCPUs (AMD EPYC).", "Together these used 2.6 vCPU-hours."]}}